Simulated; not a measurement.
{"formula": "La2Pt4SnSb3", "space_group": "P-4m2", "property": "Bader charges", "method": {"name": "r²SCAN, with Bader's analysis of the density", "program": "our DFT code", "known_error": "In our tests on over 100 crystals, our DFT code's and VASP's mean charges of an element differed by 0.01 e in the median, and by about 0.3 e at most, in perchlorates, where our DFT code's match a calculation with all the electrons."}, "notes": ["Sites are numbered by element in the order of the structure's list, and are given only where an element's atoms differ by 0.05 e or more.", "A Bader charge is not an oxidation state: in a salt it's usually smaller, and in an alloy it also counts how the atoms share the space.", "Our own script averages the atoms' charges, and gives any maximum of the density on a bond between two like atoms of a non-metal or metalloid to those atoms.", "Electrons between the atoms, as in an electride, count as an atom's unless the density has a maximum there.", "The values leave out spin–orbit coupling."], "values": {"mean_charges_e": {"La": 1.65, "Pt": -1.17, "Sn": 0.53, "Sb": 0.29}, "charges_of_unlike_sites_e": {"Pt1": -1.01, "Pt2": -1.0, "Pt3": -1.34}, "mean_basin_volumes_Å3": {"La": 22.9, "Pt": 24.5, "Sn": 20.2, "Sb": 21.6}}, "structure": {"cell": {"a": 4.642, "c": 10.611}, "sites": [["La", "2g", 0, 0.5, 0.2368], ["Pt", "1a", 0, 0, 0], ["Pt", "1b", 0.5, 0.5, 0], ["Pt", "2g", 0, 0.5, 0.6266], ["Sn", "1c", 0.5, 0.5, 0.5], ["Sb", "1d", 0, 0, 0.5], ["Sb", "2g", 0, 0.5, 0.872]], "relaxed_in": "r²SCAN", "starting_structure": "a calculated one from the Alexandria database"}, "ground_state": {"method": "r²SCAN", "program": "our DFT code", "energy_above_hull_meV_per_atom": 34, "magnetic_order": "none"}, "run_times": {"this_property": ["Our DFT code, r²SCAN single point with Bader charges (10 atoms, 384 k-points): 39 s on 4 vCPUs (AMD EPYC)."]}}